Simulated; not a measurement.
{"formula": "TeSe", "space_group": "Fm-3m", "property": "band gap", "method": {"name": "HSE06, without phonons or spin–orbit coupling", "program": "dft", "known_error": "In our tests HSE06 closed several narrow gaps, of up to 0.3 eV, and an optical one of 0.75 eV. A zero can also be false where the real crystal has a lower symmetry."}, "notes": ["The calculation keeps the crystal's symmetry, so it could miss a gap that needs orbitals or charges to order, or atoms to pair."], "caution": "The crystal's structure or ground state is in some doubt; see the notes after the results.", "structure": {"cell": {"a": 5.978}, "sites": [["Te", "4a", 0, 0, 0], ["Se", "4b", 0.5, 0.5, 0.5]], "relaxed_in": "r²SCAN+rVV10", "starting_structure": "a calculated one from the Alexandria database"}, "values": {"band_gap_eV": 0.0, "band_gap_with_spin_orbit_eV": null}, "measured": ["Measured on Se0.5Te0.5 (alloy, P3121): optical gap 0.75 eV (approximate, nominal composition, optical absorption)."], "ground_state": {"method": "r²SCAN+rVV10", "program": "dft", "energy_above_hull_meV_per_atom": 129, "band_gap_eV": 0.0, "band_gap_with_spin_orbit_eV": 0.0, "magnetic_order": "none"}, "notes_on_the_results": {"notes": ["HSE06 with spin–orbit coupling wasn't run, since so plain a metal would have no gap with it either.", "The remaining notes are on the crystal's structure and ground state.", "Another structure of this formula, one from the Materials Project in space group P1, whose strongest bonds, judged by their lengths, form chains, lies 127 meV per atom below the crystal."]}, "run_times": {"this_property": ["HSE06 single point with band energies (2 atoms, 7×7×7 k-mesh, bands at 8 k-points): 9 s on 16 vCPUs (AMD EPYC)."]}}